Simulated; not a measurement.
{"formula": "Ba2Ca3Bi4", "space_group": "P2_1/c", "property": "Bader charges", "method": {"name": "r²SCAN+rVV10, with Bader's analysis of the density", "program": "our DFT code", "known_error": "In our tests on over 100 crystals, our DFT code's and VASP's mean charges of an element differed by 0.01 e in the median, and by about 0.3 e at most, in perchlorates, where our DFT code's match a calculation with all the electrons."}, "notes": ["Sites are numbered by element in the order of the structure's list, and are given only where an element's atoms differ by 0.05 e or more.", "A Bader charge is not an oxidation state: in a salt it's usually smaller, and in an alloy it also counts how the atoms share the space.", "Our own script averages the atoms' charges, and gives any maximum of the density on a bond between two like atoms of a non-metal or metalloid to those atoms.", "The values leave out spin–orbit coupling.", "The remaining notes are on the crystal's structure and ground state.", "The ground state's two gaps alone don't show whether spin–orbit coupling has inverted the bands.", "Without spin–orbit coupling, the gap in r²SCAN+rVV10 of a compound of Pb, Bi or Po can be far wider than the real one, as it is in PbTe and Bi₂Te₃.", "With spin–orbit coupling a gap in r²SCAN+rVV10 is usually too narrow, unless the bands are inverted, so it needn't be nearer the real one than the gap without."], "values": {"mean_charges_e": {"Ba": 1.23, "Ca": 1.37, "Bi": -1.64}, "charges_of_unlike_sites_e": {"Bi1": -1.87, "Bi2": -1.42}, "mean_basin_volumes_Å3": {"Ba": 31.3, "Ca": 16.1, "Bi": 52.4}}, "structure": {"cell": {"a": 8.363, "b": 9.279, "c": 8.704, "beta": 108.44}, "sites": [["Ba", "4e", 0.305, 0.1789, 0.445], ["Ca", "2a", 0, 0, 0], ["Ca", "4e", 0.2331, 0.64, 0.2166], ["Bi", "4e", 0.0165, 0.6469, 0.8401], ["Bi", "4e", 0.4138, 0.5404, 0.6326]], "relaxed_in": "r²SCAN+rVV10", "starting_structure": "a calculated one from the Alexandria database"}, "ground_state": {"method": "r²SCAN+rVV10", "program": "our DFT code", "energy_above_hull_meV_per_atom": 0, "magnetic_order": "none"}, "run_times": {"this_property": ["Our DFT code, r²SCAN+rVV10 single point with Bader charges (18 atoms, 60 k-points): 24 s on 16 vCPUs (AMD EPYC)."]}}